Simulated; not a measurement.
{"formula": "CrNi7", "space_group": "P4/mmm", "property": "electric field gradients and quadrupole couplings", "method": {"name": "r²SCAN", "program": "our DFT code", "known_error": "In our tests on 74 crystals, none a known magnet or with a U, 83 quadrupole couplings lay typically 10% from the measured ones, but small ones can be far off, and in four salts with nearly degenerate d orbitals Fe's Mössbauer splittings were mostly 1.6 to 3 times too large."}, "notes": ["The gradients are for atoms at rest. Vzz is the tensor's principal value of largest size. A coupling is the size of eQVzz/h, for the isotope's tabulated quadrupole moment Q (Stone, IAEA, INDC(NDS)-0833, 2021). A site's number counts its element's sites in the structure's order.", "The gradients are those of the magnetic state, whose order, uneven filling of the orbitals or slight distortion can give a site a gradient or an asymmetry that the structure's symmetry forbids. Where it makes a site's atoms differ, the largest is given. An NQR line leaves out the hyperfine field of that order, which would split it.", "The remaining notes are on the crystal's structure and ground state.", "r²SCAN puts the magnetic metals Cr, Fe and Co too low in energy beside many of their compounds, so one that has been made can seem unstable, most of all where that element is among its competing phases.", "r²SCAN can give a metal moments that are too large, or that the real one lacks, and can choose the wrong order."], "caution": "Some of these results are doubtful; see the notes after them.", "values": {"sites": {"Cr": {"Vzz_1e21_V_per_m2": -0.54, "asymmetry": 0.0, "Vzz_axis": "along c", "isotope": "53Cr", "quadrupole_coupling_size_MHz": 1.96, "highest_NQR_line_MHz": 0.982}, "Ni1": {"Vzz_1e21_V_per_m2": -0.52, "asymmetry": 0.0, "isotope": "61Ni", "quadrupole_coupling_size_MHz": 2.02, "highest_NQR_line_MHz": 1.01}, "Ni2": {"Vzz_1e21_V_per_m2": 2.23, "asymmetry": 0.04, "isotope": "61Ni", "quadrupole_coupling_size_MHz": 8.74, "highest_NQR_line_MHz": 4.37}, "Ni3": {"Vzz_1e21_V_per_m2": -0.98, "asymmetry": 0.21, "isotope": "61Ni", "quadrupole_coupling_size_MHz": 3.84, "highest_NQR_line_MHz": 1.93}}}, "structure": {"cell": {"a": 4.968, "c": 3.489}, "sites": [["Cr", "1a", 0, 0, 0], ["Ni", "1c", 0.5, 0.5, 0], ["Ni", "2f", 0, 0.5, 0], ["Ni", "4k", 0.252, 0.252, 0.5]], "relaxed_in": "r²SCAN", "starting_structure": "a calculated one, made by putting other elements into a structure from the Materials Project or the Crystallography Open Database and relaxing it with the learned potential PET-OMat"}, "ground_state": {"method": "r²SCAN", "program": "our DFT code", "energy_above_hull_meV_per_atom": 38, "magnetic_order": "ferrimagnetic"}, "notes_on_the_results": {"notes": ["By Löwdin's projections, Cr's d orbitals hold 5.10 electrons, and dxy + dx²−y² − (dxz + dyz)/2 − dz² is −0.01, with z along the axis of Vzz. These counts move charge from anions to cations, so they compare only between sites with like neighbours, and to about 0.03 electron. A positive imbalance makes Vzz more positive, but uneven p orbitals, which aren't counted, often outweigh it.", "The gradient at Ni1, Ni2 and Ni3 is less sure than the known error says. In our repeats of gradients over 0.3 × 10²¹ V/m² that passed our other checks, our DFT code's and VASP's sizes differed by over a quarter at 17 of 48 sites of Ni and 12 of 44 of Ir, against 4% of all others.", "At Ni1, Ni2 and Ni3, a coarser mesh of k-points may change the gradient by up to a quarter, or by 0.04 × 10²¹ V/m² where it is small."]}, "run_times": {"this_property": ["Our DFT code, r²SCAN single point with electric field gradients, 2 runs (8 atoms, spin-polarised): 37 s (2,106 k-points) and 54 s (4,608 k-points) on 16 vCPUs (AMD EPYC).", "Our DFT code, r²SCAN single point (8 atoms, 980 k-points, spin-polarised): 92 s on 4 vCPUs (AMD EPYC).", "Together these used 30 vCPU-minutes."]}}